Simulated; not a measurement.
{"formula": "ScRh5", "space_group": "Cmmm", "property": "optical response and colour of a metal", "method": {"name": "r²SCAN", "program": "dft", "known_error": "In our tests on 21 metals, its reflectance near 633 nm missed the measured one by 4 percentage points in the median, but by 19 to 28 in copper, TiN and AuAl₂, and in an earlier test by 38 in VN."}, "notes": ["The spectrum is that of independent particles, without local fields or spin–orbit coupling. The free electrons' damping isn't calculated, but taken as 0.1 eV. The transitions between bands are smeared by 0.1 eV, and their lifetimes, which would smooth peaks and dips, are left out.", "A reflectance is a flat surface's at normal incidence, and the colour is that of its mirror reflection in daylight. They and ε are means over polarisations. The film is free-standing and has that mean ε, and the sunlight is AM1.5G. The sphere is far smaller than the wavelength, and a value for a range is a mean over photon energy.", "The lowest plasmon is taken as the first energy at which ε₁ rises through zero with an ε₂ under 2, or under 5 if that zero is sharp. The strongest peak of energy loss can lie far higher. Over 8 eV ε₁ often grazes zero, so the plasmon can be many eV wide, and another zero could have counted. Its energy hasn't been tested against measurement."], "structure": {"cell": {"a": 3.845, "b": 11.797, "c": 3.831}, "sites": [["Sc", "2a", 0, 0, 0], ["Rh", "2c", 0.5, 0, 0.5], ["Rh", "4i", 0, 0.3293, 0], ["Rh", "4j", 0, 0.1717, 0.5]], "relaxed_in": "r²SCAN", "starting_structure": "a calculated one from the Open Quantum Materials Database"}, "values": {"unscreened_plasma_energy_of_free_electrons_eV": 4.95, "least_unscreened_plasma_energy_over_polarisations_eV": 3.74, "polarisation_of_plasmon_and_onset": "along a", "lowest_plasmon_eV": 9.67, "interband_onset_eV": null, "reflectance_percent": {"450 nm": 67, "550 nm": 69, "633 nm": 72, "650 nm": 72}, "permittivity_at_633_nm": {"ε1": -17, "ε2": 33}, "interband_ε2": {"0.5 eV": 125, "0.75 eV": 85, "1 eV": 70, "1.25 eV": 58, "1.5 eV": 46, "2 eV": 31, "3 eV": 17, "5 eV": 7.9}, "plasmonic_quality_−ε1/ε2_at_633_nm": 0.53, "colour_CIELAB": {"L*": 87, "a*": 0, "b*": 2, "C*": 2}, "sunlight_absorbed_by_an_opaque_piece_percent": 27, "daylight_through_a_10_nm_film_percent": 13, "width_of_hyperbolic_range_eV": 0.0, "absorption_of_a_small_sphere_in_water_um2_per_um3": {"400 to 700 nm": 9.8, "700 to 1350 nm": 2.5}, "mean_interband_ε2_from_800_to_2500_nm": 72}, "ground_state": {"method": "r²SCAN", "program": "dft", "energy_above_hull_meV_per_atom": 58, "magnetic_order": "none"}, "notes_on_the_results": {"notes": ["The free electrons' plasma energy is 4.95 eV (5.5 along a, 3.7 along b and 5.4 along c). The plasmon is given for light polarised along a, where the crystal conducts best. With the transitions between bands, the lowest plasmon lies at 9.67 eV, where that polarisation's ε₁ rises through zero and ε₂, with the free electrons' part, is 1.2.", "For light polarised along a, the ε₂ of the transitions between bands is already over 1 at 0.3 eV, the lowest energy that is looked at, so no onset is given. A clear window, in which it stays under 1 just above the plasmon, is looked for only where the plasmon lies under 5 eV.", "At 633 nm, depending on the polarisation, it reflects 74% along a, 71% along b and 71% along c, a contrast of 4 points by the unrounded values.", "The absorption of a small sphere of it in water has no strong, clear peak between 0.5 and 5 eV, but rises to 59 μm² per μm³ by 5 eV. The sphere's plasmon needs ε₁ near −3.5 and a small ε₂."]}, "run_times": {"this_property": ["r²SCAN single point with independent-particle optics (6 atoms, 672 k-points, 336-point k-mesh for the optics, 109 bands, k·p interpolation between the k-points): 78 s on 4 vCPUs (AMD EPYC)."]}}